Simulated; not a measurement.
{"formula": "Tb3Fe5O12", "space_group": "Ia-3d", "property": "the elastic constants, and the bulk, shear and Young's moduli", "method": {"name": "small strains, starting from the crystal as relaxed in BLYP", "program": "our DFT code", "run_in": "BLYP", "as_run": ["Our DFT code strained the relaxed crystal, in BLYP."], "in_general": "The cell is strained slightly along each independent direction, its atoms are relaxed, and the elastic constants are read from the stresses, in the ground state's own method and magnetic order. The moduli are Hill's means for a dense polycrystal at 0 K. They say how a perfect crystal gives at first, and nothing of when it yields or breaks. Our DFT code, VASP or ABINIT gives the forces and stresses, and our own scripts fit the constants to them. Outside our DFT code they also relax the atoms, and they correct VASP's stress for its cutoff.", "caveats": ["Our PAW files hold the 4f electrons of Tb in the core, as those of a trivalent ion, so its 4f moments and levels are left out unless a method treats that shell by name."]}, "notes": ["Our DFT code strained the relaxed crystal, in BLYP."], "structure": {"cell": {"a": 12.585}, "sites": [["Tb", "24c", 0.125, 0, 0.25], ["Fe", "16a", 0, 0, 0], ["Fe", "24d", 0.375, 0, 0.25], ["O", "96h", 0.0276, 0.0554, 0.6507]], "relaxed_in": "BLYP", "starting_structure": "a measured one from the Crystallography Open Database"}, "values": {"bulk_modulus_in_GPa": 138, "shear_modulus_in_GPa": 65, "Young's_modulus_in_GPa": 169}, "notes_on_the_results": {"notes": ["Elastic constants in GPa (atoms relaxed under strains of about 1%): C₁₁ = 223, C₁₂ = 95.6, C₄₄ = 66.4.", "A polycrystal, by Hill's mean: bulk modulus 138 GPa, shear modulus 65.4 GPa, Young's modulus 169 GPa, Poisson's ratio 0.30."]}, "run_times": {"this_calculation": ["Our DFT code, BLYP relaxation in a fixed cell for the elastic constants, 3 runs (80 atoms, 4×4×4 k-mesh, spin-polarised): from 3.5 min (3 steps) to 37 min (6 steps) on 16 vCPUs, summing to 64 min."]}}